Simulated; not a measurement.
{"formula": "Eu2W3O12", "space_group": "C2/c", "property": "relaxed structure and ground state", "method": {"name": "r²SCAN+D4", "program": "dft", "in_general": "The crystal is relaxed with density functional theory in a plane-wave PAW code, using r²SCAN+D4, with spin. That is r²SCAN, a meta-GGA functional, with the D4 correction for dispersion forces. DFT starts from a learned potential's guess (PET-MAD or PET-OMat) where that lies near the starting structure, and from the starting structure too where the guess goes far. A few collinear magnetic orders are tried wherever a moment survives, and the relaxation keeps the starting symmetry unless such an order lowers it. All this is at 0 K, for perfectly ordered crystals, without zero-point energy, spin–orbit coupling or a Hubbard U. D4 adds an attraction between pairs of atoms, whose strength goes by their elements, their numbers of neighbours and their estimated charges, and a term for triples. For many elements the pairs' strength can change abruptly with the number of neighbours, which put steps of up to 40 meV per atom in the energies of their measured crystals as we scaled the cells. Such steps turned up with Be, Na, Mg, K, Ca, Cr, Mn, Fe, Co, Ni, Rb, Sr, Tc, Ru, Pd, In, Sn, Cs, Ba, Eu, Re, Os, Tl and Pb, though seldom with some of them. Smaller ones, of up to about 7 meV per atom, also turned up with some of the other elements, most often Mo and W.", "caveats": ["r²SCAN puts Eu's filled 4f levels too high, which narrows the gap of a compound of divalent Eu or closes it, and its volume can be 5% too small. It also binds trivalent Eu too weakly, by about 0.6 eV for each Eu atom beyond its usual error, in our test against measurement."]}, "notes": ["r²SCAN puts Eu's filled 4f levels too high, which narrows the gap of a compound of divalent Eu or closes it, and its volume can be 5% too small. It also binds trivalent Eu too weakly, by about 0.6 eV for each Eu atom beyond its usual error, in our test against measurement.", "The dispersion term of r²SCAN+D4 can change abruptly with an atom's number of neighbours. As we scaled measured crystals' cells, this put steps of up to 4 meV per atom in the energies of some with Eu. We didn't check this crystal or its elements' references for such a step. One could make its cell and energy wrong."], "caution": "Some of these results are doubtful; see the notes after them.", "structure": {"cell": {"a": 7.646, "b": 11.353, "c": 11.46, "beta": 109.31}, "sites": [["Eu", "8f", 0.1648, 0.1236, 0.093], ["W", "4e", 0, 0.8681, 0.25], ["W", "8f", 0.1464, 0.392, 0.555], ["O", "8f", 0.0552, 0.2833, 0.4433], ["O", "8f", 0.0554, 0.4646, 0.9188], ["O", "8f", 0.125, 0.2108, 0.8901], ["O", "8f", 0.137, 0.0446, 0.4553], ["O", "8f", 0.1694, 0.042, 0.722], ["O", "8f", 0.227, 0.3158, 0.6989]], "relaxed_in": "r²SCAN+D4", "starting_structure": "a measured one from the Crystallography Open Database", "before_relaxation": {"space_group": "C2/c", "cell": {"a": 7.676, "b": 11.463, "c": 11.396, "beta": 109.63}, "sites": [["Eu", "8f", 0.1662, 0.1232, 0.0934], ["W", "4e", 0, 0.8682, 0.25], ["W", "8f", 0.1452, 0.3935, 0.5507], ["O", "8f", 0.052, 0.286, 0.442], ["O", "8f", 0.053, 0.459, 0.923], ["O", "8f", 0.132, 0.208, 0.888], ["O", "8f", 0.141, 0.05, 0.462], ["O", "8f", 0.161, 0.045, 0.721], ["O", "8f", 0.222, 0.32, 0.695]]}}, "values": {"volume_Å3_per_atom": 13.81, "density_g_per_cm3": 7.41, "formation_energy_eV_per_atom": -2.683, "band_gap_eV": 0.66, "least_direct_gap_eV": 0.68, "magnetic_order": "ferromagnetic", "net_spin_moment_μB_per_formula_unit": 12.0, "largest_atomic_spin_moment_μB": 5.95}, "measured": ["Measured at an unlisted temperature: a = 7.676 Å, b = 11.463 Å, c = 11.396 Å and β = 109.63° (Templeton and Zalkin, Acta Crystallographica 16, 762, 1963; COD 2310499). The relaxed volume is 0.6% smaller. In the measured cell, the relaxed fractional coordinates put every atom within 0.10 Å of its measured place."], "notes_on_the_results": {"notes": ["Relaxed Eu₂W₃O₁₂: space group C2/c, 34 atoms in the primitive cell, 13.81 Å³ per atom, 7.41 g/cm³", "Neighbours: Eu has 8 O at 2.35 to 2.45 Å [EuO₈ triangular dodecahedron]. W1 has 4 O (2 at 1.76 and 2 at 1.81 Å) [WO₄ tetrahedron, angles 104 to 121°]. W2 has 5 O (4 at 1.75 to 1.86 and 1 at 2.20 Å). O1, O5 and O6 have 1 W at 1.75 to 1.78 Å and 1 Eu at 2.35 to 2.41 Å. O2 has 2 W at 1.86 and 2.20 Å and 1 Eu at 2.41 Å. O3 and O4 have 1 W at 1.81 to 1.85 Å and 2 Eu at 2.37 to 2.45 Å. The shortest W–W distance is 3.28 Å, Eu–W 3.67 Å and Eu–Eu 3.90 Å.", "Formation energy: −2.683 eV per atom, from distorted bcc Eu (space group Cmme, antiferromagnetic in r²SCAN+D4), bcc W (space group Im-3m) and O₂ molecules.", "A moment of about 6 μB marks Eu as trivalent, or nearly so. The real trivalent ion has no moment in its ground state, since its orbital moment, which is left out here, cancels its spin. r²SCAN+D4 also puts its one empty majority-spin 4f level at or just above the Fermi level, which closes any real gap or makes it far too narrow.", "Magnetism: undecided, since the lowest states are too close to rank with confidence. One has opposed spins and no net moment, and the results here are for another, which is ferromagnetic, with a net moment of 12.00 μB per formula unit (μ₀M = 0.596 T). The moments within atomic spheres, whose radii are about 0.4 of each atom's shortest bond and so grow with it, are Eu 5.95, O4 −0.03 μB.", "This is the lowest state found from 12 collinear starts. On the structure relaxed from parallel spins, rougher runs with fewer k-points give the states these energies in meV per Eu, by the share of Eu–Eu pairs that are opposed: parallel, 0; all at 3.90 Å and none at 4.04 Å, +0.3; half at 3.90 Å and all at 4.04 Å, +0.3; none at 3.90 Å and all at 4.04 Å, +0.4. With the full k-points, and relaxed only where that promised a gain, the best other state lies 0.3 meV per Eu higher. The gap depends on the order: in r²SCAN+D4 and on the same k-points, the other state, with opposed spins and no net moment, has a gap that is 0.08 eV wider. The list leaves out further states, from +0.4 up.", "Band gap (r²SCAN+D4): 0.66 eV, indirect, from a point near k = (0.67, 0, −0.11) to a point near k = (0.44, 0, −0.45). Both edges belong to the majority spin. The least direct gap within one spin is 0.68 eV, at a point near k = (0.47, 0.07, −0.31). Here k is in the reciprocal axes of the conventional cell."], "on_the_method": {"caveats": ["A moment of about 6 μB marks Eu as trivalent, or nearly so. The real trivalent ion has no moment in its ground state, since its orbital moment, which is left out here, cancels its spin. r²SCAN+D4 also puts its one empty majority-spin 4f level at or just above the Fermi level, which closes any real gap or makes it far too narrow."]}}, "run_times": {"this_calculation": ["The learned potential PET-OMat, first guess at the structure, which DFT may not use (34 atoms): 14 s on 4 vCPUs (Intel Xeon).", "r²SCAN+D4 single point, 22 runs (spin-polarised): from 33 s (34 atoms, 30 k-points, light settings) to 13 min (136 atoms, 16 k-points, light settings) on 16 vCPUs, summing to 58 min.", "r²SCAN+D4 single point (136 atoms, 30 k-points, spin-polarised): 58 min on 32 vCPUs (AMD EPYC).", "r²SCAN+D4 relaxation (34 atoms, 45 k-points, spin-polarised, 12 steps): 6.8 min on 16 vCPUs (AMD EPYC).", "r²SCAN+D4 single point, with its SCF unconverged (136 atoms, 30 k-points, spin-polarised): 17 min on 32 vCPUs (AMD EPYC).", "r²SCAN+D4 single point with band energies, 2 runs (34 atoms, 120 k-points, spin-polarised): 3.0 min (bands at 118 k-points) and 3.7 min (bands at 35 k-points) on 16 vCPUs.", "Together these used 59 vCPU-hours."]}}